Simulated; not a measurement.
{"formula": "Ba2NBr", "space_group": "R-3m", "property": "spin–orbit splittings at the band edges", "method": {"name": "r²SCAN with spin–orbit coupling", "program": "dft", "known_error": "In our tests on 11 semiconductors with no atom heavier than tellurium, r²SCAN's split-off energies were typically 5% under the measured ones (in Carrier and Wei, arXiv:cond-mat/0403409), while its gaps are usually too narrow, and its spin splittings have had only one test against measurement (Sakano et al., arXiv:1205.3005)."}, "notes": ["The bands, and so the gap, were made self-consistent with spin–orbit coupling, with no atom moved.", "The crystal has an inversion, which with time reversal keeps every level twofold, so no band's spins are split.", "Coordinates of k are in the reciprocal axes of the conventional cell.", "The remaining notes are on the crystal's structure and ground state.", "A real form can lie above another if it is made at high pressure or temperature. DFT can also misrank two forms, as r²SCAN puts rutile above anatase, and hcp Co above bcc.", "The gap in r²SCAN+rVV10 is typically 20 to 30% too narrow, by our tests."], "values": {"r²SCAN_gap_without_the_coupling_eV": 1.26, "r²SCAN_gap_with_the_coupling_eV": 1.25, "valence_top_at": "zone-boundary point k = (0, 0.5, 1)", "conduction_bottom_at": "zone-boundary point k = (0, 0.5, 1)", "valence_spin_splitting_meV": 0, "valence_spin_splitting_coefficient_α_eV_Å": 0, "conduction_spin_splitting_meV": 0, "conduction_spin_splitting_coefficient_α_eV_Å": 0}, "structure": {"cell": {"a": 4.11, "c": 23.607}, "sites": [["Ba", "6c", 0, 0, 0.2714], ["N", "3a", 0, 0, 0], ["Br", "3b", 0, 0, 0.5]], "relaxed_in": "r²SCAN+rVV10", "starting_structure": "a calculated one from the Materials Project"}, "ground_state": {"method": "r²SCAN+rVV10", "program": "dft", "energy_above_hull_meV_per_atom": 7, "magnetic_order": "none"}, "notes_on_the_results": {"notes": ["Without the coupling, neither edge is a threefold level that lies clear of the other bands, so no split-off energy is given.", "The remaining notes are on the crystal's structure and ground state.", "The crystal lies 7 meV per atom above another structure of this formula, one from our own calculations in space group P-3m1."]}, "run_times": {"this_property": ["r²SCAN single point, 2 runs (4 atoms): 4 s (100 k-points) and 7 s (392 k-points) on 4 vCPUs (AMD EPYC).", "r²SCAN single point with band energies, 2 runs (4 atoms, 100 k-points): 4 s (bands at 5 k-points) and 6 s (bands at 68 k-points) on 4 vCPUs (AMD EPYC).", "r²SCAN+SOC single point with band energies (4 atoms, 100 k-points, with a search for the band edges over many further k-points): 8 s on 16 vCPUs (AMD EPYC).", "Together these used 3.5 vCPU-minutes."]}}